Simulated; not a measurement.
{"step": "SiCl3CH3* → CH3* + SiCl3*", "face": "NiSi(111)", "about": "Part of a network of reactions for the thermal atomic layer deposition of NiSi on itself. The slab was cut from the crystal at rev-vdW-DF2's lattice (a = 5.156, b = 3.364, c = 5.600 Å), and is 8.2 Å thick, with its lowest 57% of atoms held and Ni and Si outermost. In rev-vdW-DF2 it had the lowest surface energy, by only 1 to 3%, of 39 endings of 9 low-index faces that aren't polar, each in its smallest cell, at chemical potentials midway between those of the film's equilibria with its two neighbouring solids. In rev-vdW-DF2's tests of this slab with Cl, CO and an adatom, a finer k-mesh than the energies' moved an energy of adsorption by up to 0.01 eV (0.8%), a wider cell (where the site was the same) by 0.009 eV (0.7%), and more held layers by 0.03 eV (2.3%), where the percentages are of those energies' mean size.", "method": "Plane-wave PAW DFT in our DFT code. rev-vdW-DF2 made the structures and vibrations, from starts that learned potentials proposed, and r²SCAN+rVV10, optB88-vdW and RPBE are single points on those structures. optB88-vdW is close kin to rev-vdW-DF2, so their agreement shows little, and RPBE has no dispersion, so it binds large fragments too weakly. A star marks what is adsorbed. Each fragment is alone in its cell on a clean face, where a film that grows is crowded and rough. Energies are electronic, with no zero-point energy unless they say so. The slab is Ni42Si48, with its lowest 51 atoms held, in a cell of 1.16 nm² by 27.5 Å, with a dipole correction. Its k-mesh is 2×2 shifted for structures and 3×3 shifted for energies, which are extrapolated from a Gaussian smearing of 0.2 eV. Each energy had a search for lower electronic states. rev-vdW-DF2's also tested for a magnet, and the other methods have spin only where it found one. Wavenumbers are with the slab held still, so by the reduced mass the stretch of a bond to one of its atoms is too low, by up to about half where that atom is much the lighter. Reactants and products are each at their lowest found, and apart, from runs that aren't among those timed here. For a metal complex that any cycle doses, a whole silane, H2, O2, O3 and N2O, that is only among the forms in which it lands from the gas. Free molecules and solids were relaxed in rev-vdW-DF2 too, in cells and meshes of their own, and each method has one cutoff for them and the slab. Atoms count as bonded within 1.22 times the sum of their covalent radii plus 0.1 Å, and hollows of different stacking aren't told apart.", "search": "The learned potential PET-MAD began 36 scans and 80 guesses with the bonds half made, and refined the lowest. Another learned potential climbed from 32 copies of the lowest tops. DFT tried 1 of the lowest paths, and a lower one may exist. Moves between sites and conformers are taken to be faster than the step. One calculator jumped between all these structures, which is the likely cause of any warning on its trajectory's energy.", "known_errors": ["Against 15 barriers of small molecules on Ru, Rh, Ir and NiAl, derived from measurements (three are those of functionals that match molecular beams, one of them RPBE), the mean absolute error was 0.41 eV (46% of the mean size) in rev-vdW-DF2, 0.50 (55%) in r²SCAN+rVV10, 0.35 (39%) in optB88-vdW and 0.16 (18%) in RPBE. On average rev-vdW-DF2 put the 7 from the gas 0.56 eV (77%) too low, the 5 splittings on the surface 0.29 eV (31%) too low and the 3 recombinations 0.28 eV (22%) too high. In rev-vdW-DF2, 29 differences between them of over 0.2 eV (0.87 on average) were 58% off, and 86% had the right sign. So rev-vdW-DF2 missed our pass mark (0.2 eV and 25%, with differences under 50% off and 85% right in sign). RPBE met it. Trends between faces are barely tested. No measured case had a halogen, a precursor or a large ligand, or was on Mo or a silicide.", "A random 162 steps were searched again on PET-MAD alone, about three times as hard and from another seed. In rev-vdW-DF2 its top was over 0.1 eV lower (about 14% of a typical barrier) in 24, and that much higher in 11. Only 10 of the lower ones were converged saddles that lead to the products, and those were at most 0.5 eV lower.", "As a test of the program alone, VASP made r²SCAN+rVV10 single points on the same structures for 1099 steps of smaller fragments without spin. Its barriers differed from our DFT code's by a mean 0.004 eV (0.6% of their mean size), and by at most 0.03."], "outcome": "On the lowest proposed path DFT couldn't converge this step's saddle, so the barrier is only an estimate, which may be too high or too low. The top is no stationary point: DFT relaxed it with its reacting coordinates held where PET-MAD's path was highest, and with springs on any other bond within the adsorbate that was about to part. ", "reaction_energy_eV": {"rev-vdW-DF2": -1.17, "r²SCAN+rVV10": -1.34, "optB88-vdW": -1.16, "RPBE": -0.93, "range": "0.41 eV, 36% of their mean size (0.18 eV without RPBE)", "signs": "agree"}, "in_rev-vdW-DF2": {"apart": {"SiCl3CH3*": "no bond to the slab", "CH3*": "C to 1 Si", "SiCl3*": "Si to 1 Si"}, "at_the_top": {"bonds_to_the_slab_Å": {"C1–Ni(s)": [2.02], "Si5–Si(s)": [2.38]}, "own_bonds_Å": {"C1–H2": 1.1, "C1–H3": 1.11, "C1–H4": 1.09, "Si5–Cl6": 2.17, "Si5–Cl7": 2.09, "Si5–Cl8": 2.08}, "bader_charge_e": -0.55, "bader_charges_e": {"C1": -0.29, "H2": -0.01, "H3": 0.03, "H4": 0.01, "Si5": 1.86, "Cl6": -0.71, "Cl7": -0.72, "Cl8": -0.71}, "work_function_eV": {"clean": 4.92, "with_it": 5.26}, "d_band_centre_of_the_bonded_atoms_when_clean_eV": -2.02, "largest_move_of_a_slab_atom_Å": 0.17, "wavenumbers_cm-1": "24i 34 45 75 108 116 155 178 189 254 263 365 397 454 491 518 567 724 1102 1394 1463 2906 2955 3073"}}, "notes": ["SiCl3CH3* is taken as it lands from the gas, with no full bond from its Si to the slab. A form with one may be much lower, and may be the one in which it lands on another face.", "In RPBE the reactant lies above the free molecule at this structure, so that method's rates here mean little."], "run_times": ["a search for a fragment's poses with the learned potential PET-MAD (98 atoms): 977 s on 16 vCPUs (AMD EPYC).", "a search for a step's saddles with the learned potential PET-MAD (98 atoms): 3,896 s on 16 vCPUs (AMD EPYC).", "rev-vdW-DF2 search for a saddle and its ends in our DFT code, with the learned potential PET-MAD choosing the steps (98 atoms): 16,656 s on 16 vCPUs (Intel Xeon).", "rev-vdW-DF2 relaxation of a slab in our DFT code (90 atoms): 40 s on 16 vCPUs (AMD EPYC).", "rev-vdW-DF2 single point on a slab in our DFT code, with a search for lower electronic states, 3 runs (90 to 98 atoms): 25 to 436 s each on 16 vCPUs (AMD EPYC, Intel Xeon).", "r²SCAN+rVV10 single point on a slab in our DFT code, with a search for lower electronic states, 2 runs (90 to 98 atoms): 167 to 171 s each on 16 vCPUs (AMD EPYC).", "optB88-vdW single point on a slab in our DFT code, with a search for lower electronic states, 2 runs (90 to 98 atoms): 38 to 163 s each on 16 vCPUs (AMD EPYC, Intel Xeon).", "RPBE single point on a slab in our DFT code, with a search for lower electronic states, 2 runs (90 to 98 atoms): 40 to 50 s each on 16 vCPUs (AMD EPYC).", "searches for saddles and their ends with a learned potential, and not DFT (98 atoms): 11 s on one shared H100.", "rev-vdW-DF2 force constants of an adsorbate by finite differences in our DFT code, 2 runs (98 atoms): 557 to 1,049 s each on 16 vCPUs (Intel Xeon)."]}